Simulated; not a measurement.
{"formula": "Nb2MoRu", "space_group": "P4/mmm", "property": "Mössbauer parameters", "of": {"nucleus": "99Ru"}, "method": {"name": "r²SCAN", "program": "dft", "known_error": "In our tests its isomer shifts missed 11 measured ones by 0.06 mm/s on average, of a range of 1.9."}, "notes": ["The parameters are for atoms at rest. Velocities are for the γ ray of 89.4 keV. The coupling is eQVzz, for the excited level's tabulated quadrupole moment Q of +231 mb (Stone, IAEA, INDC(NDS)-0833, 2021).", "The isomer shift is against Ru metal, from the density at the nucleus by a straight line that is fitted to the measured shifts of 11 sites. Four of those are complex ions, which we calculated in salts of our own choice. We haven't compared this nucleus's calculated couplings with measured ones."], "values": {"sites": {"Ru": {"isomer_shift_mm_per_s": 0.06, "quadrupole_coupling_mm_per_s": 0.57, "Vzz_1e21_V_per_m2": 7.37, "asymmetry": 0, "Vzz_axis": "along c"}}}, "structure": {"cell": {"a": 4.51, "c": 3.183}, "sites": [["Nb", "2e", 0, 0.5, 0.5], ["Mo", "1a", 0, 0, 0], ["Ru", "1c", 0.5, 0.5, 0]], "relaxed_in": "r²SCAN", "starting_structure": "a calculated one from the Open Quantum Materials Database"}, "ground_state": {"method": "r²SCAN", "program": "dft", "energy_above_hull_meV_per_atom": 0, "magnetic_order": "none"}, "notes_on_the_results": {"notes": ["By Löwdin's projections, Ru's d orbitals hold 7.26 electrons, and dxy + dx²−y² − (dxz + dyz)/2 − dz² is +0.05, with z along the axis of Vzz. These counts move charge from anions to cations, so they compare only between sites with like neighbours, and to about 0.03 electron. A positive imbalance makes Vzz more positive, but uneven p orbitals, which aren't counted, often outweigh it."]}, "run_times": {"this_property": ["r²SCAN single point with electric field gradients (4 atoms, 15,876 k-points): 15 s on 16 vCPUs (AMD EPYC).", "r²SCAN single point with electric field gradients (4 atoms, 5,832 k-points): 19 s on 4 vCPUs (AMD EPYC).", "r²SCAN single point (4 atoms, 3,328 k-points): 19 s on 4 vCPUs (AMD EPYC).", "Together these used 6.5 vCPU-minutes."]}}